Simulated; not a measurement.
{"step": "H2* → 2 H*", "covered_by": "Cl*, 8 in the cell, or 8.2 a nm²", "face": "CsCl-type RuSi(110)", "about": "Part of a network of reactions for the thermal atomic layer deposition of RuSi on itself. The slab was cut from the crystal at rev-vdW-DF2's lattice (a = 2.931 Å), and is 6.3 Å thick, with its lowest 50% of atoms held and Ru and Si outermost. In rev-vdW-DF2 it had the lowest surface energy of 8 endings of 5 low-index faces that aren't polar, each in its smallest cell, at chemical potentials midway between those of the film's equilibria with its two neighbouring solids. In rev-vdW-DF2's tests of this slab with Cl, CO and an adatom, a finer k-mesh than the energies' moved an energy of adsorption by up to 0.03 eV (1.5%), a wider cell (where the site was the same) by 0.02 eV (1.1%), and more held layers by 0.04 eV (2.2%), where the percentages are of those energies' mean size. The film is taken to be this form of the crystal, though it may grow in another, or be amorphous.", "method": "Plane-wave PAW DFT in our DFT code. rev-vdW-DF2 made the structures and vibrations, from starts that learned potentials proposed, and r²SCAN+rVV10, optB88-vdW and RPBE are single points on those structures. optB88-vdW is close kin to rev-vdW-DF2, so their agreement shows little. RPBE has no dispersion, so it binds large fragments too weakly, to the slab and to each other. A star marks what is adsorbed. Energies are electronic, with no zero-point energy unless they say so. PET-MAD ran with D3 dispersion. The slab is Ru32Si32, with its lowest 32 atoms held, in a cell of 0.97 nm² by 22.5 Å, with a dipole correction. Its k-mesh is 2×2 shifted for structures and 3×3 for energies, which are extrapolated from a Gaussian smearing of 0.2 eV. Each energy had a search for lower electronic states. rev-vdW-DF2's also tested for a magnet, and the other methods have spin only where it found one. In a bond or a structure the slab's atoms are marked (s) and the layer's (l), and z is from the slab's highest atom under the layer alone. Atoms count as bonded within 1.22 times the sum of their covalent radii plus 0.1 Å, and hollows of different stacking aren't told apart. Wavenumbers are with the slab held still, so by the reduced mass the stretch of a bond to one of its atoms is too low, by up to about half where that atom is much the lighter. The layer is held still too, so the stretch of a heavy atom's bond to one of its light atoms can be several times too low. The layer's copies are spectators, and whatever the equation names is added to them. Every structure has that same count, which stay whole on the slab but are arranged anew, and its energy is taken against the layer alone, as its own search arranged it, which needn't be the lowest way. What is added can squeeze the spectators into the rest of a small cell, which can cost more than on a wide face at this coverage. Only a metal atom that is added, bare or in a complex, may bond to spectators, and not if one of its ligands is their like. Any other bond to one counts as another species, and so as another step. Whether such a layer would form, or last at a process's temperature, isn't tested here. Each reactant and product is at its lowest found, in a cell of its own with the whole layer. But H2* was sought by landing the free molecule, so a lower form may lie behind a barrier. A path may pass through such a form, and the values still count from the given one.", "the_layer_alone_in_rev-vdW-DF2": {"copies_by_their_bonds": {"Cl to 1 Ru": 2, "Cl to 2 Ru and 1 Si": 2, "Cl to 1 Ru and 1 Si": 2, "Cl to 1 Si": 2}}, "search": "The learned potential PET-MAD began 18 scans and 40 guesses with the bonds half made, tried tops in 80 further arrangements of the spectators, and refined the lowest. DFT tried 3 of its lowest paths, and a lower one may exist. Moves between sites, of the spectators too, are taken to be faster than the step.", "known_errors": ["Against 15 barriers of small molecules on Ru, Rh, Ir and NiAl, derived from measurements (three are those of functionals that match molecular beams, one of them RPBE), the mean absolute error was 0.41 eV (46% of the mean size) in rev-vdW-DF2, 0.50 (55%) in r²SCAN+rVV10, 0.35 (39%) in optB88-vdW and 0.16 (18%) in RPBE. On average rev-vdW-DF2 put the 7 from the gas 0.56 eV (77%) too low, the 5 splittings on the surface 0.29 eV (31%) too low and the 3 recombinations 0.28 eV (22%) too high. In rev-vdW-DF2, 29 differences between them of over 0.2 eV (0.87 on average) were 58% off, and 86% had the right sign. So rev-vdW-DF2 missed our pass mark (0.2 eV and 25%, with differences under 50% off and 85% right in sign). RPBE met it. Trends between faces are barely tested. No measured case had a halogen, a precursor or a large ligand, or was on Mo or a silicide.", "That check is of clean faces. Among spectators only two values were checked, water's binding among O on Ru and CO's barrier to burning among O on Rh (with 0.44 of a layer, against the measured 0.5), and the mean absolute error was 0.18 eV (20% of the mean size) in rev-vdW-DF2, 0.33 (37%) in r²SCAN+rVV10, 0.18 (21%) in optB88-vdW and 0.27 (30%) in RPBE. These are too few for a pass.", "A lower arrangement may exist. A fragment that is no step's reactant has seldom had such a start.", "Of 161 random states and tops on covered faces, a search twice as long from another seed found one lower by over 0.1 eV for 29 (18%), by 1.12 eV at most, and only a higher one for 25. It found one for 1 of the 2 that had none.", "In 14 random cases with no spin in the narrower cells, VASP's r²SCAN+rVV10 gave the saddles' heights over their two ends within 0.008 eV of this program's on average (1.0% of their mean size), and 0.04 eV at worst."], "outcome": "The top is a saddle that was converged on DFT's forces, with a negative curvature along its mode. DFT relaxations from its two sides gave the structures before and after it. Those could stop at 0.05 eV/Å, so either may be a shelf and no true minimum.", "top_above_the_reactants_eV": {"covered": {"rev-vdW-DF2": 0.79, "r²SCAN+rVV10": 0.68, "optB88-vdW": 0.89, "RPBE": 0.78, "range": "0.21 eV, 27% of their mean size (0.21 eV without RPBE)"}, "clean": {"rev-vdW-DF2": 0.09, "r²SCAN+rVV10": 0.09, "optB88-vdW": 0.12, "RPBE": 0.1}}, "top_above_the_free_molecule_eV": {"covered": {"rev-vdW-DF2": 0.56, "r²SCAN+rVV10": 0.52, "optB88-vdW": 0.64, "RPBE": 0.83, "range": "0.31 eV, 49% of their mean size (0.12 eV without RPBE)", "signs": "agree"}, "clean": {"rev-vdW-DF2": -0.25, "r²SCAN+rVV10": -0.39, "optB88-vdW": -0.14, "RPBE": -0.03}}, "top_above_the_products_eV": {"covered": {"rev-vdW-DF2": 0.39, "r²SCAN+rVV10": 0.55, "optB88-vdW": 0.32, "RPBE": 0.36, "range": "0.23 eV, 57% of their mean size (0.23 eV without RPBE)"}, "clean": {"rev-vdW-DF2": 0.2, "r²SCAN+rVV10": 0.17, "optB88-vdW": 0.24, "RPBE": 0.16}}, "reaction_energy_eV": {"covered": {"rev-vdW-DF2": 0.4, "r²SCAN+rVV10": 0.13, "optB88-vdW": 0.58, "RPBE": 0.42, "range": "0.45 eV, 118% of their mean size (0.45 eV without RPBE)", "signs": "agree"}, "clean": {"rev-vdW-DF2": -0.1, "r²SCAN+rVV10": -0.07, "optB88-vdW": -0.12, "RPBE": -0.05}}, "rise_of_the_top_from_the_clean_face_eV": {"rev-vdW-DF2": 0.82, "r²SCAN+rVV10": 0.91, "optB88-vdW": 0.78, "RPBE": 0.86, "range": "0.13 eV, 15% of their mean size (0.13 eV without RPBE)", "signs": "agree"}, "rates": {"about": "By transition-state theory, at kT/h over the highest in free energy of the top and the two sides, with no tunnelling, diffusion or count of equivalent paths. Where two fragments meet, a constant is per site, and is to be multiplied by both coverages. The adsorbate's atoms vibrate harmonically on a rigid slab, with imaginary modes and those under 50 cm⁻¹ raised to that, which understates the entropy of what is loosely bound. They leave out the layer's own vibrations and the entropy of its arrangements.", "°C": [200, 300, 400], "forward": {"rev-vdW-DF2_zero_point_change_to_the_top_eV": -0.08, "rev-vdW-DF2_prefactor_over_the_top_at_300_°C_per_s": "3.8e+12", "log10_rate_constant_per_s": {"rev-vdW-DF2": [5.0, 6.3, 7.3], "r²SCAN+rVV10": [6.1, 7.2, 8.1], "optB88-vdW": [3.8, 5.4, 6.5], "RPBE": [5.0, 6.4, 7.3], "range": [2.3, 1.8, 1.6], "range_without_RPBE": [2.3, 1.8, 1.6]}}, "backward": {"rev-vdW-DF2_zero_point_change_to_the_top_eV": -0.05, "rev-vdW-DF2_prefactor_over_the_top_at_300_°C_per_s": "7.9e+12", "log10_rate_constant_per_s": {"rev-vdW-DF2": [9.2, 9.9, 10.4], "r²SCAN+rVV10": [7.5, 8.4, 9.1], "optB88-vdW": [9.9, 10.5, 10.9], "RPBE": [9.5, 10.2, 10.6], "range": [2.4, 2.1, 1.8], "range_without_RPBE": [2.4, 2.1, 1.8]}}, "from_the_gas": {"about": "Of an ideal gas that is trapped at every collision, and then either leaves or takes this step, on 15 sites a nm². It assumes a free way to where the path begins, which may be a ready hole in the layer, so the real chance may be orders of magnitude lower.", "collisions_per_site_and_s_at_10_Pa": [57000.0, 52000.0, 48000.0], "log10_chance_per_collision_if_the_way_in_is_free": {"rev-vdW-DF2": [-8.1, -7.0, -6.2], "r²SCAN+rVV10": [-7.6, -6.6, -5.9], "optB88-vdW": [-8.9, -7.7, -6.8], "RPBE": [-10.9, -9.3, -8.2], "range": [3.3, 2.7, 2.3], "range_without_RPBE": [1.3, 1.1, 0.9]}}}, "in_rev-vdW-DF2": {"apart": {"H2*": "H to 1 Ru (×2)", "H*": "H to 1 Ru and 1 Si"}, "along_the_path": {"before": {"eV_against_the_top_on_the_structures_mesh": -0.67, "parting_H1–H2_Å": 0.85, "bonded": "H to 1 Ru (×2)"}, "top": {"eV_against_the_top_on_the_structures_mesh": 0.0, "parting_H1–H2_Å": 1.21, "bonded": "H to 1 Ru (×2)"}, "after": {"eV_against_the_top_on_the_structures_mesh": -0.1, "parting_H1–H2_Å": 2.02, "bonded": "H to 2 Ru; H to 1 Ru"}}, "at_the_top": {"bonds_to_the_slab_Å": {"H1–Ru(s)": [1.68], "H2–Ru(s)": [1.64]}, "bader_charge_e": 0.03, "bader_charges_e": {"H1": 0.09, "H2": -0.06}, "work_function_eV": {"the_layer_alone": 6.13, "with_it": 5.97}, "wavenumbers_cm-1": "509i 433 637 691 1511 1926", "to_the_nearest_spectators_Å": ["H1–Cl(l) 2.05", "H1–Cl(l) 2.66", "H2–Cl(l) 2.72"], "structure_Å": "H1 0.00 0.00 0.89; H2 1.20 0.19 0.89; Ru(s) 0.53 0.87 -0.44; Cl(l) -1.33 -1.28 1.78; Cl(l) -0.01 2.62 1.32; Cl(l) 3.32 1.41 2.09"}}, "notes_on_the_results": {"doubts": ["H*, with the layer, moves an atom of the slab by about 0.83 Å, so it doesn't simply lie on the face as that was cut.", "The top, with the layer, moves an atom of the slab by about 0.88 Å, so it doesn't simply lie on the face as that was cut."]}, "run_times": ["a search for a fragment's layers with the learned potential PET-MAD (80 atoms): 1,948 s on 16 vCPUs (AMD EPYC).", "anneals by molecular dynamics, and relaxations with a learned potential, and not DFT (72 atoms): 99 s on one shared H100.", "relaxations with a learned potential, and not DFT (72 atoms): 2 s on one shared H100.", "rev-vdW-DF2 relaxation of a slab in our DFT code, 5 runs (72 atoms): 52 to 133 s each on 16 vCPUs (AMD EPYC, Intel Xeon).", "rev-vdW-DF2 single point on a slab in our DFT code, with a search for lower electronic states, 3 runs (72 to 74 atoms): 23 to 224 s each on 16 vCPUs (AMD EPYC, Intel Xeon).", "a search for a fragment's poses with the learned potential PET-MAD (66 atoms): 206 s on 16 vCPUs (AMD EPYC).", "a search for a step's saddles with the learned potential PET-MAD, 2 runs (66 to 74 atoms): 411 to 1,110 s each on 16 vCPUs (AMD EPYC).", "a search for a fragment's poses among spectators with the learned potential PET-MAD (74 atoms): 552 s on 16 vCPUs (AMD EPYC).", "rev-vdW-DF2 search for a saddle and its ends in our DFT code, with the learned potential PET-MAD choosing the steps (74 atoms): 706 s on 16 vCPUs (Intel Xeon).", "r²SCAN+rVV10 single point on a slab in our DFT code, with a search for lower electronic states, 2 runs (72 to 74 atoms): 116 to 322 s each on 16 vCPUs (AMD EPYC, Intel Xeon).", "optB88-vdW single point on a slab in our DFT code, with a search for lower electronic states, 2 runs (72 to 74 atoms): 39 to 45 s each on 16 vCPUs (AMD EPYC, Intel Xeon).", "RPBE single point on a slab in our DFT code, with a search for lower electronic states, 2 runs (72 to 74 atoms): 26 to 35 s each on 16 vCPUs (AMD EPYC).", "rev-vdW-DF2 force constants of an adsorbate by finite differences in our DFT code (74 atoms): 84 s on 16 vCPUs (AMD EPYC)."]}